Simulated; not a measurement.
{"formula": "Mg14GaSn", "space_group": "Amm2", "property": "Mössbauer parameters", "of": {"nucleus": "119Sn"}, "method": {"name": "r²SCAN", "program": "dft", "known_error": "In our tests its isomer shifts missed 27 measured ones by 0.12 mm/s on average, and its splittings were typically a quarter off, and too large for tin(II)."}, "notes": ["The parameters are for atoms at rest. Velocities are for the γ ray of 23.87 keV.", "The isomer shift is against CaSnO₃ or SnO₂, from the density at the nucleus by a straight line that is fitted to the measured shifts of 27 sites. How well it ranks similar crystals hasn't been tested.", "Spin–orbit coupling is left out, which can move the gradients at and beside Sn. In our tests it moved some heavy elements' by next to nothing, and Bi's in Bi₂Se₃ by over half."], "caution": "Some of these results are doubtful; see the notes after them.", "structure": {"cell": {"a": 10.186, "b": 6.407, "c": 10.854}, "sites": [["Mg", "2a", 0, 0, 0], ["Mg", "2a", 0, 0, 0.4992], ["Mg", "4c", 0.2489, 0, 0.6701], ["Mg", "4c", 0.2529, 0, 0.1691], ["Mg", "4d", 0, 0.2493, 0.2515], ["Mg", "4e", 0.5, 0.2494, 0.7493], ["Mg", "8f", 0.2572, 0.2455, 0.9206], ["Ga", "2b", 0.5, 0, 0.0048], ["Sn", "2b", 0.5, 0, 0.5022]], "relaxed_in": "r²SCAN", "starting_structure": "a calculated one from the Alexandria database"}, "values": {"sites": {"Sn": {"isomer_shift_mm_per_s": 2.27, "quadrupole_splitting_mm_per_s": null}}}, "ground_state": {"method": "r²SCAN", "program": "dft", "energy_above_hull_meV_per_atom": 57, "magnetic_order": "none"}, "notes_on_the_results": {"notes": ["At Sn the quadrupole splitting comes out as 0.24 mm/s in size. That isn't given as a value, since a coarser mesh of k-points changes it by 0.06 mm/s.", "The remaining notes are on the crystal's structure and ground state.", "Another structure of this formula, one from the Materials Project in space group P-6m2, lies 11 meV per atom below the crystal."]}, "run_times": {"this_property": ["r²SCAN single point with electric field gradients, 2 runs (16 atoms): 17 s (256 k-points) and 63 s (600 k-points) on 16 vCPUs (Intel Xeon)."]}}